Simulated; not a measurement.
{"material": "amorphous SiO₂/largely crystalline HfO₂ with an oxide layer of 50% Mo and 50% Ti", "family": "dipole layers between amorphous silica and largely crystalline hafnia", "design": {"dopant": "Mo", "codopant": "Ti", "share": 50}, "added_cations_1e14_per_cm2": {"Mo": 3.63, "Ti": 3.63}, "method": "Learned potentials made this structure. NEP89 quenched the two films, and PET-MAD relaxed them, and then, with every mass set to 25 u, melted the middle of the stack at 5000 K, held it at 3200 K for 4.5 ps, cooled it to 1400 K in 9 ps and then to 100 K, and relaxed it. r²SCAN at 500 eV (PAW, Γ point, dipole correction) then relaxed it for up to 12 steps, towards 0.12 eV/Å. Atoms tagged 0 stayed where the potentials put them, and those tagged 2 moved as one body. The undoped stacks' and crystalline oxides' values were calculated beforehand in the DFT code, with the same PAW files. A threshold shift is the vacuum step of a blank, which is the same stack with a layer of HfO₂, less this stack's.", "check_against_measurements": "This method missed its check: for six elements, differences between mean shifts were 0.32 V off, where 0.25 was allowed and predicting no change gives 0.44. That supports a large change's direction, and not its size. The other quantities are unchecked. No measured shift was compared for Mo. Measured with Ti alone, in other stacks: about +0.25 V for 1 nm of its oxide (Maeng et al., Applied Physics Letters 96, 082905, 2010).", "limits": "There is no silicon channel, gate metal or fixed charge, and the layer was put at the interface by hand. The potentials have no explicit long-range electrostatics. PET-MAD's energies favour large dipoles more than r²SCAN's do, so it probably exaggerates differences between layers. The slab's free faces can set its gap. The melt's height is fixed by an assumed volume for each oxide, which the added thickness mostly repeats.", "note": "This is one small glass. Its step scatters from glass to glass by 0.6 to 1.2 V, depending on the layer, so only the mean of many is a prediction. A state's shares are as the DFT code divides it among the atoms, and another division would give other shares.", "zero_of_the_shifts": "The blank only adds HfO₂ to HfO₂, which should shift nothing, yet its vacuum step lies 0.26 ± 0.05 V from that of the stack with no layer, for an unknown cause. So the zero of these shifts is unsure by about that much, and those from the blank were mostly more negative than the measured ones.", "threshold_shift_of_all_cells_V": {"mean": -0.268, "standard_error": 0.067, "cells": 127, "mean_from_the_stack_with_no_layer": -0.002}, "r2SCAN": {"vacuum_step_hafnia_less_silica_eV": -0.974, "slab_gap_eV": 2.532, "highest_filled_state_shares": {"Si": 0.0, "O": 0.95, "Hf": 0.04, "Mo": 0.0, "Ti": 0.0}, "lowest_empty_state_shares": {"Si": 0.01, "O": 0.37, "Hf": 0.01, "Mo": 0.58, "Ti": 0.03}, "threshold_shift_V": -0.554, "largest_force_left_eV_per_angstrom": 0.078, "dopants": {"Mo": {"effective_coordination_number": 4.05, "oxygen_bond_angstrom": 1.796, "share_of_its_oxygens_on_Si": 0.35, "share_of_its_oxygens_on_Hf": 0.29}, "Ti": {"effective_coordination_number": 3.97, "oxygen_bond_angstrom": 1.833, "share_of_its_oxygens_on_Si": 0.38, "share_of_its_oxygens_on_Hf": 0.44}}, "Si_O_Si_bridges": 42, "oxygens_on_one_Si": 12, "O_O_bonds": 0}, "structure_from_the_learned_potentials": {"cell_angstrom": [10.5, 10.5, 30.0], "elements": "Si O O O O O O O O O Si O Si O O Si Si Si O O O O Si O O O O O Si O O Si O O O Si Si O O O O O O O O Si O Si O O Si Si Si O Si Si Si Si O O Si O O Si O O O Si O O Si O O O Hf Hf Hf O O Hf Hf O O O O Hf O O O Hf O O Hf O O O Hf O O Hf Hf Hf O Hf O O O O Hf O Hf O O O Hf Hf O O O O Hf O Hf O Hf O O O O Hf O O O O O O O Hf O O O O Hf Hf Mo O Mo O O O O Mo O O O O Ti O O O O O Mo Ti O O O Ti O O Ti O", "tags": "1011111110001011000010010010010011111100010010001011111110001100110001112112111111112222111212121212212112212222211121222121221212221121112112221111111111111111111111111111", "positions_angstrom": [[7.108, 4.085, 12.541], [1.604, 3.578, 8.718], [9.008, 1.623, 9.758], [0.057, 3.305, 10.906], [7.791, 5.508, 12.183], [8.0, 9.8, 10.07], [6.678, 10.416, 12.5], [5.698, 3.83, 11.757], [5.416, 9.305, 10.577], [5.848, 6.997, 9.081], [1.526, 3.075, 7.185], [8.261, 9.441, 5.454], [9.374, 2.252, 11.209], [1.726, 1.472, 7.12], [9.842, 7.225, 12.009], [0.647, 8.178, 11.841], [8.939, 3.014, 6.1], [4.393, 4.19, 7.127], [9.164, 0.213, 7.577], [5.529, 4.785, 6.069], [4.748, 1.342, 10.325], [5.599, 0.946, 6.283], [9.341, 0.075, 5.96], [0.572, 9.454, 12.842], [7.541, 5.536, 7.638], [2.897, 3.779, 6.522], [1.954, 3.639, 15.025], [0.413, 10.182, 5.698], [8.28, 0.438, 8.898], [2.023, 7.424, 12.245], [4.138, 5.215, 8.36], [7.196, 8.347, 6.086], [1.608, 5.345, 10.739], [7.343, 8.025, 11.861], [0.79, 8.484, 10.244], [0.428, 0.505, 13.288], [2.072, 8.835, 9.316], [6.793, 4.048, 14.187], [1.435, 9.415, 7.938], [3.192, 10.084, 6.049], [8.231, 4.339, 5.397], [9.886, 1.105, 12.218], [5.116, 2.912, 7.823], [6.744, 0.899, 8.612], [8.37, 6.697, 9.845], [7.1, 5.345, 6.079], [7.702, 2.66, 7.124], [7.386, 6.855, 8.582], [2.875, 9.956, 10.193], [7.171, 6.848, 5.399], [1.483, 3.78, 10.324], [4.3, 6.524, 9.32], [5.756, 0.557, 13.664], [8.137, 2.951, 11.992], [4.415, 10.339, 9.861], [8.361, 6.837, 11.473], [6.892, 9.425, 11.228], [1.708, 10.411, 6.681], [7.702, 8.119, 7.616], [9.097, 1.572, 5.308], [2.719, 5.06, 14.735], [4.284, 4.733, 15.244], [4.488, 10.1, 8.278], [6.295, 1.896, 7.421], [3.126, 7.62, 8.96], [1.759, 1.42, 13.499], [5.653, 8.899, 6.104], [4.717, 10.113, 6.669], [10.487, 3.394, 6.611], [2.728, 3.063, 11.076], [2.673, 6.032, 11.758], [4.055, 6.185, 10.902], [4.771, 5.935, 24.691], [9.735, 7.689, 19.336], [5.239, 5.86, 19.351], [6.21, 9.438, 23.165], [0.129, 2.399, 19.155], [5.756, 9.41, 17.316], [2.917, 5.198, 13.129], [7.98, 0.821, 20.561], [2.761, 7.688, 20.585], [2.823, 1.016, 16.081], [6.488, 2.496, 21.039], [1.283, 5.986, 21.053], [2.329, 5.937, 24.64], [0.959, 2.438, 23.159], [10.022, 9.437, 24.691], [5.095, 0.688, 22.873], [3.795, 5.863, 20.827], [5.273, 2.424, 19.264], [9.035, 9.58, 20.721], [10.344, 7.688, 22.877], [5.304, 9.52, 19.456], [5.096, 7.686, 22.878], [1.869, 7.098, 18.789], [10.345, 4.188, 22.875], [10.327, 9.63, 18.97], [2.329, 2.438, 24.633], [8.041, 6.755, 16.284], [8.875, 4.186, 24.268], [6.212, 2.437, 23.17], [7.809, 4.223, 20.599], [10.022, 5.937, 24.691], [8.127, 7.739, 20.653], [3.811, 9.508, 20.877], [5.095, 4.186, 22.877], [2.371, 0.685, 22.678], [9.066, 5.804, 20.737], [0.96, 5.938, 23.165], [2.329, 9.441, 24.638], [3.623, 4.185, 24.265], [7.58, 2.44, 24.647], [7.623, 4.183, 22.684], [3.79, 2.341, 20.676], [2.694, 4.127, 20.546], [0.148, 5.91, 19.377], [7.623, 0.692, 22.684], [1.245, 2.37, 20.966], [7.622, 7.687, 22.683], [4.77, 9.436, 24.689], [3.623, 0.685, 24.263], [9.287, 0.863, 18.949], [6.209, 5.936, 23.167], [6.495, 5.967, 21.005], [3.624, 7.686, 24.267], [7.58, 9.44, 24.638], [6.554, 9.358, 21.045], [2.373, 4.189, 22.679], [1.281, 9.318, 20.757], [8.874, 7.686, 24.267], [10.023, 2.436, 24.688], [10.344, 0.686, 22.873], [6.929, 7.624, 19.0], [9.087, 2.667, 20.565], [4.77, 2.434, 24.692], [4.07, 4.181, 18.97], [0.707, 8.937, 17.212], [2.601, 0.62, 20.488], [7.58, 5.938, 24.64], [7.195, 4.432, 16.507], [2.164, 6.318, 15.538], [2.372, 7.687, 22.683], [0.96, 9.437, 23.163], [8.875, 0.687, 24.268], [5.864, 5.584, 15.562], [10.48, 0.748, 14.888], [7.002, 2.601, 15.904], [4.356, 7.718, 19.235], [8.583, 9.265, 17.613], [5.647, 2.205, 16.973], [5.473, 6.308, 17.136], [9.139, 5.312, 16.703], [9.644, 4.47, 15.337], [4.646, 1.576, 13.079], [9.26, 4.446, 18.383], [8.401, 2.085, 16.65], [7.286, 8.263, 17.293], [6.536, 4.154, 19.075], [0.591, 2.321, 16.936], [5.988, 6.871, 14.486], [4.995, 10.126, 14.762], [1.261, 4.157, 19.113], [1.441, 1.891, 15.448], [4.39, 2.564, 11.583], [4.046, 0.557, 18.779], [6.539, 0.752, 19.22], [6.87, 1.39, 14.527], [1.775, 7.59, 16.981], [0.091, 6.271, 17.165], [3.254, 8.715, 16.555], [4.246, 10.122, 16.441], [1.28, 0.723, 18.977]]}, "structure_after_r2SCAN": {"cell_angstrom": [10.5, 10.5, 30.0], "elements": "Si O O O O O O O O O Si O Si O O Si Si Si O O O O Si O O O O O Si O O Si O O O Si Si O O O O O O O O Si O Si O O Si Si Si O Si Si Si Si O O Si O O Si O O O Si O O Si O O O Hf Hf Hf O O Hf Hf O O O O Hf O O O Hf O O Hf O O O Hf O O Hf Hf Hf O Hf O O O O Hf O Hf O O O Hf Hf O O O O Hf O Hf O Hf O O O O Hf O O O O O O O Hf O O O O Hf Hf Mo O Mo O O O O Mo O O O O Ti O O O O O Mo Ti O O O Ti O O Ti O", "tags": "1011111110001011000010010010010011111100010010001011111110001100110001112112111111112222111212121212212112212222211121222121221212221121112112221111111111111111111111111111", "positions_angstrom": [[7.235, 4.007, 12.341], [1.604, 3.578, 8.718], [9.096, 1.566, 9.724], [0.158, 3.228, 10.924], [7.906, 5.427, 12.009], [8.027, 9.736, 9.988], [6.79, 10.437, 12.322], [5.81, 3.794, 11.586], [5.438, 9.216, 10.539], [5.848, 6.997, 9.081], [1.526, 3.075, 7.185], [8.261, 9.441, 5.454], [9.496, 2.152, 11.171], [1.726, 1.472, 7.12], [9.9, 7.147, 11.992], [0.749, 8.025, 11.82], [8.939, 3.014, 6.1], [4.393, 4.19, 7.127], [9.164, 0.213, 7.577], [5.529, 4.785, 6.069], [4.807, 1.253, 10.391], [5.599, 0.946, 6.283], [9.341, 0.075, 5.96], [0.708, 9.34, 12.744], [7.541, 5.536, 7.638], [2.897, 3.779, 6.522], [2.433, 3.387, 14.876], [0.413, 10.182, 5.698], [8.28, 0.438, 8.898], [2.071, 7.237, 12.33], [4.138, 5.215, 8.36], [7.196, 8.347, 6.086], [1.697, 5.272, 10.723], [7.4, 7.977, 11.809], [0.896, 8.299, 10.223], [0.613, 0.388, 13.17], [2.106, 8.792, 9.277], [7.071, 3.947, 13.986], [1.435, 9.415, 7.938], [3.192, 10.084, 6.049], [8.231, 4.339, 5.397], [10.01, 1.006, 12.173], [5.116, 2.912, 7.823], [6.744, 0.899, 8.612], [8.44, 6.719, 9.782], [7.1, 5.345, 6.079], [7.702, 2.66, 7.124], [7.386, 6.855, 8.582], [2.893, 9.894, 10.196], [7.171, 6.848, 5.399], [1.562, 3.712, 10.32], [4.314, 6.535, 9.274], [6.021, 0.571, 13.582], [8.224, 2.84, 11.867], [4.434, 10.279, 9.87], [8.435, 6.81, 11.405], [6.932, 9.358, 11.143], [1.708, 10.411, 6.681], [7.702, 8.119, 7.616], [9.097, 1.572, 5.308], [3.146, 4.806, 14.541], [4.701, 4.554, 15.037], [4.488, 10.1, 8.278], [6.295, 1.896, 7.421], [3.168, 7.62, 8.855], [1.989, 1.253, 13.283], [5.653, 8.899, 6.104], [4.717, 10.113, 6.669], [10.487, 3.394, 6.611], [2.819, 2.967, 10.997], [2.786, 5.93, 11.723], [4.112, 6.236, 10.853], [5.466, 5.572, 24.358], [10.322, 7.344, 18.987], [5.857, 5.503, 19.051], [6.905, 9.076, 22.832], [0.752, 2.025, 18.875], [6.338, 9.064, 16.988], [3.222, 4.947, 12.93], [8.593, 0.467, 20.229], [3.4, 7.33, 20.261], [3.16, 0.705, 15.849], [7.159, 2.15, 20.712], [1.948, 5.63, 20.714], [3.024, 5.574, 24.307], [1.654, 2.075, 22.826], [10.716, 9.074, 24.358], [5.79, 0.325, 22.54], [4.439, 5.5, 20.525], [5.924, 2.114, 18.956], [9.673, 9.234, 20.387], [11.039, 7.325, 22.544], [5.966, 9.106, 19.122], [5.791, 7.323, 22.545], [2.442, 6.813, 18.484], [11.04, 3.825, 22.542], [10.914, 9.287, 18.631], [3.024, 2.075, 24.3], [8.626, 6.459, 15.939], [9.57, 3.823, 23.935], [6.907, 2.074, 22.836], [8.484, 3.891, 20.261], [10.716, 5.574, 24.358], [8.76, 7.387, 20.318], [4.48, 9.17, 20.532], [5.79, 3.823, 22.544], [3.066, 0.322, 22.344], [9.734, 5.473, 20.468], [1.655, 5.575, 22.832], [3.024, 9.078, 24.305], [4.318, 3.822, 23.932], [8.275, 2.077, 24.314], [8.318, 3.82, 22.351], [4.423, 1.94, 20.287], [3.312, 3.773, 20.208], [0.759, 5.577, 19.066], [8.318, 0.33, 22.351], [1.919, 2.007, 20.65], [8.317, 7.324, 22.35], [5.465, 9.073, 24.356], [4.318, 0.322, 23.93], [9.886, 0.52, 18.632], [6.904, 5.573, 22.834], [7.171, 5.63, 20.662], [4.319, 7.323, 23.933], [8.275, 9.078, 24.305], [7.216, 8.991, 20.714], [3.068, 3.826, 22.346], [1.935, 8.963, 20.471], [9.569, 7.324, 23.934], [10.718, 2.073, 24.355], [11.039, 0.324, 22.54], [7.532, 7.33, 18.666], [9.728, 2.316, 20.263], [5.465, 2.072, 24.358], [4.664, 3.846, 18.65], [1.212, 8.641, 16.842], [3.222, 0.232, 20.164], [8.275, 5.575, 24.307], [7.706, 4.182, 16.26], [2.608, 6.117, 15.24], [3.067, 7.324, 22.35], [1.655, 9.074, 22.83], [9.57, 0.324, 23.934], [6.322, 5.35, 15.27], [10.784, 0.596, 14.777], [7.477, 2.378, 15.771], [4.964, 7.342, 18.92], [9.153, 8.973, 17.288], [6.07, 1.942, 16.759], [6.049, 5.978, 16.91], [9.684, 5.023, 16.42], [10.113, 4.098, 15.069], [4.916, 1.671, 13.134], [9.739, 4.209, 18.127], [8.81, 1.754, 16.542], [7.871, 7.966, 16.938], [7.137, 3.792, 18.781], [1.017, 2.108, 16.757], [6.408, 6.725, 14.314], [5.364, 10.093, 14.666], [1.834, 3.811, 18.812], [1.839, 1.656, 15.254], [4.48, 2.534, 11.592], [4.605, 0.07, 18.308], [7.104, 0.396, 18.913], [7.3, 1.302, 14.307], [2.331, 7.331, 16.686], [0.666, 5.916, 16.865], [3.811, 8.42, 16.393], [4.718, 9.904, 16.401], [1.886, 0.347, 18.664]]}, "run_times": ["melt and quench of 2 cells with the learned potential PET-MAD, 64 runs (172 atoms): 2,129 to 6,232 s each on 4 vCPUs (AMD EPYC, Intel Xeon).", "r²SCAN relaxation, 128 runs (172 atoms): 163 to 1,168 s each on 16 vCPUs (AMD EPYC, Intel Xeon).", "HSE06 single point, 4 runs (172 atoms): 788 to 1,011 s each on 16 vCPUs (AMD EPYC)."]}